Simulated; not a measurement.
{"formula": "NaRuO2F2", "space_group": "P2_1/c", "property": "altermagnetism and spin splitting", "method": {"name": "r²SCAN", "program": "dft", "known_error": "Its classing of a given order agreed with a second analysis for all 137 antiferromagnets in our tests, and r²SCAN overstated the largest splitting by 40% in the one metal that we set against photoemission (Yang et al., arXiv:2405.12575)."}, "notes": ["These values belong to the calculated collinear order, which may well not be the real one, and another order would have others.", "The remaining notes are on the crystal's structure and ground state.", "r²SCAN can choose the wrong magnetic order, or give one to a crystal that really has none."], "caution": "Some of these results are doubtful; see the notes after them.", "structure": {"cell": {"a": 7.925, "b": 5.258, "c": 7.184, "beta": 100.61}, "sites": [["Na", "4e", 0.1356, 0.208, 0.3891], ["Ru", "4e", 0.3505, 0.7356, 0.2101], ["O", "4e", 0.3339, 0.6424, 0.9512], ["O", "4e", 0.4589, 0.0636, 0.8047], ["F", "4e", 0.1291, 0.5449, 0.1904], ["F", "4e", 0.1969, 0.0235, 0.1218]], "relaxed_in": "r²SCAN", "starting_structure": "a guess, made by putting other elements into another crystal's structure, and relaxing or resizing it with learned potentials"}, "values": {"is_altermagnet": true, "largest_spin_moment_within_a_sphere_μB": 1.14, "wave_type": "d", "mean_splitting_in_the_top_1_eV_of_filled_states_eV": 0.043, "mean_splitting_in_the_bottom_1_eV_of_empty_states_eV": 0.024, "largest_splitting_in_those_filled_states_eV": 0.218, "is_clearly_below_other_sorts_of_order": false, "best_other_order_less_best_altermagnet_meV_per_magnetic_atom": 0.0}, "ground_state": {"method": "r²SCAN", "program": "dft", "energy_above_hull_meV_per_atom": 0, "magnetic_order": "antiferromagnetic"}, "notes_on_the_results": {"notes": ["In the calculated order, spins are opposed in all of the Ru–Ru pairs at 3.51 Å and in all at 3.60 Å. The real crystal's pattern can be another.", "It is an altermagnet, of d-wave type. No translation or inversion takes one spin's atoms to the other's, but a twofold screw rotation does. So the two spins' bands are split, with a sign that changes across two surfaces through Γ. Of the orders that were searched, the best that isn't an altermagnet lies within 1 meV per Ru of it, which is too close to rank. That compares the best order of each sort on the structure and k-points of the search's rougher runs, and so leaves out what each gains by relaxing. The two oppose about the same shares of the near pairs of spins, so a list of orders by those shares may show them as one. An order that alternates from cell to cell is no altermagnet. For each of the 7 distinct ways to double the cell, the one that is most like this order was also run, with no atom moved from this order's own relaxed structure. The lowest of those, which alternates across the (100) planes, lies within 1 meV per Ru of it, which is too close to rank. The energy that is given for the best other order counts the lowest of the doubled cells too.", "The splittings leave out spin–orbit coupling, and are between each band and the same band of the other spin at its k-point. A mean splitting is over a mesh of 251 k-points that is skewed to keep off the planes where symmetry allows no splitting. The largest splitting found in the top 1 eV of the filled states is 0.22 eV, between −0.23 and −0.01 eV from the valence top, at a point near k = (0.29, 0.24, −0.29). Bands are paired in order of energy, which understates a splitting where they cross. Here k is in the reciprocal axes of the conventional cell.", "The remaining notes are on the crystal's structure and ground state.", "Without a U, the gap in r²SCAN of a compound with moments on an open d shell can be several times too narrow.", "The ground state leaves out spin–orbit coupling, which is strong on Ru, and can change or remove the moments, and with them the order and any gap."]}, "run_times": {"this_property": ["r²SCAN single point with band energies (24 atoms, 144 k-points, bands at 125 k-points, spin-polarised): 50 s on 16 vCPUs (Intel Xeon).", "r²SCAN single point, 8 runs (spin-polarised): from 23 s to 75 s (both of those: 48 atoms, 32 k-points) on 16 vCPUs (Intel Xeon), summing to 5.1 min.", "Together these used 95 vCPU-minutes."]}}